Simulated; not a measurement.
{"formula": "Ca3C3Se", "space_group": "P-6m2", "property": "Seebeck coefficient against doping and temperature", "of": {"carriers": "electrons"}, "method": {"name": "Boltzmann equation at a constant relaxation time, on r²SCAN's bands with spin–orbit coupling", "program": "The DFT code and BoltzTraP2 26.3.1", "known_error": "In our only tests with gaps over 1 eV in r²SCAN, on three oxides and TiCoSb, whose gaps reach 2.2 eV, it fell short of all 14 measured coefficients, typically by a third. Our checks add no k-points between the lines that a note describes, so a value can occasionally be off by several times what they show, above all where many bands cross near an edge, as in a supercell."}, "notes": ["Each mass is that of one parabolic band with as many electrons and the same conductivity or Seebeck coefficient.", "The values without an axis are for grains of all orientations side by side.", "While one sign of carrier conducts, the coefficient depends on how the relaxation time changes with energy, and not on its length. The second set of values has scattering in proportion to the density of states, which in doped crystals missed measurements by more, nearly always falling short, and sometimes had the wrong sign.", "The highest power factor is sought among the dopings of 10¹⁷ to 10²¹ per cm³ that give the coefficient the carriers' own sign, and leave the Fermi level within 0.5 eV of the gap.", "Doping only moves the Fermi level in the static crystal's bands, which is crude at 10²¹ per cm³. Phonon drag and polarons are left out, and whether the crystal can be so doped or so heated isn't calculated.", "The remaining notes are on the crystal's structure and ground state.", "The gap in r²SCAN is typically 20 to 30% too narrow, by our tests."], "structure": {"cell": {"a": 4.076, "c": 9.236}, "sites": [["Ca", "1a", 0, 0, 0], ["Ca", "2h", "1/3", "2/3", 0.3053], ["C", "1e", "2/3", "1/3", 0], ["C", "2i", "2/3", "1/3", 0.1439], ["Se", "1b", 0, 0, 0.5]], "relaxed_in": "r²SCAN", "starting_structure": "a calculated one from the Open Quantum Materials Database"}, "values": {"net_doping_per_cm3": [1e+18, 1e+19, 1e+20, 1e+21], "seebeck_coefficient_microvolt_per_K": {"300 K": [-675, -477, -282, -108], "600 K": [-747, -549, -351, -156], "900 K": [-772, -578, -380, -180]}, "seebeck_coefficient_with_scattering_by_density_of_states_microvolt_per_K": {"300 K": [-623, -426, -235, -99], "600 K": [-726, -527, -332, -150], "900 K": [-748, -570, -372, -179]}, "seebeck_coefficient_by_axis_microvolt_per_K": {"a": {"300 K": [-662, -464, -270, -102], "600 K": [-747, -548, -351, -163], "900 K": [-778, -592, -394, -200]}, "c": {"300 K": [-680, -482, -287, -109], "600 K": [-748, -549, -351, -153], "900 K": [-770, -573, -375, -173]}}, "conductivity_over_relaxation_time_1e18_per_ohm_m_s": {"300 K": [0.022, 0.22, 2.2, 21], "600 K": [0.02, 0.2, 2.0, 19], "900 K": [0.019, 0.19, 1.9, 18]}, "conductivity_over_relaxation_time_by_axis_1e18_per_ohm_m_s": {"a": {"300 K": [0.0097, 0.097, 0.95, 8.1], "600 K": [0.0084, 0.084, 0.83, 7.9], "900 K": [0.0081, 0.08, 0.8, 7.8]}, "c": {"300 K": [0.047, 0.47, 4.7, 46], "600 K": [0.044, 0.44, 4.4, 43], "900 K": [0.041, 0.41, 4.1, 39]}}, "undoped_seebeck_coefficient_microvolt_per_K": {"900 K": 47}, "undoped_seebeck_coefficient_with_scattering_by_density_of_states_microvolt_per_K": {"900 K": 574}, "undoped_seebeck_coefficient_by_axis_microvolt_per_K": {"a": {"900 K": 475}, "c": {"900 K": -443}}, "undoped_conductivity_over_relaxation_time_1e18_per_ohm_m_s": {"900 K": 0.0018}, "undoped_conductivity_over_relaxation_time_by_axis_1e18_per_ohm_m_s": {"a": {"900 K": 0.0015}, "c": {"900 K": 0.0025}}, "undoped_carriers_of_each_sign_per_cm3": {"900 K": 4.3e+16}, "fermi_level_above_the_conduction_band_bottom_eV": {"300 K": [-0.14, -0.08, -0.01, 0.08], "600 K": [-0.33, -0.21, -0.09, 0.06], "900 K": [-0.54, -0.36, -0.18, 0.03]}, "conductivity_mass_in_electron_masses": {"300 K": [1.3, 1.3, 1.3, 1.4], "600 K": [1.4, 1.4, 1.4, 1.4], "900 K": [1.5, 1.5, 1.5, 1.6]}, "seebeck_mass_in_electron_masses": {"300 K": [4.1, 4.1, 4.1, 3.9], "600 K": [3.6, 3.6, 3.5, 3.2], "900 K": [3.0, 3.0, 3.0, 2.7]}, "highest_power_factor_over_relaxation_time_1e10_W_per_m_K2_s": {"300 K": 26, "600 K": 48, "900 K": 59}, "doping_at_that_power_factor_per_cm3": {"300 K": 6e+20, "600 K": 8e+20, "900 K": 1e+21}, "seebeck_coefficient_at_that_power_factor_microvolt_per_K": {"300 K": -149, "600 K": -175, "900 K": -184}, "gap_of_these_bands_eV": 1.42}, "ground_state": {"method": "r²SCAN", "program": "dft", "energy_above_hull_meV_per_atom": 95, "magnetic_order": "none"}, "notes_on_the_results": {"notes": ["The bands have a gap of 1.42 eV, against a gap of 1.45 eV without spin–orbit coupling.", "Within 0.3 eV of their bottom, the conduction bands have minima at M (3 valleys). Valleys with a barrier of under 15 meV between them count as one. Where two bands cross, the interpolation can make the crossing look like a valley.", "The sums count the calculated bands' states within 1.2 eV of the band edges, with BoltzTraP2's limit on the Fermi function's argument (fd._FD_XMAX) set to 60. For the second set, our script finds the mean squared velocity at each energy in bins of 0.005 meV, on up to eight randomly shifted k-meshes.", "BoltzTraP2 interpolated the bands from 297 k-points that symmetry leaves distinct, and misses further points near the edges by about 1 meV. The crystal's lattice planes lie up to 9.2 Å apart, so each k-point near a band edge was put on a line of 16 across the zone, at right angles to those planes. As a check, the sums were repeated with lines of half as many, and with a Fourier series that is smoother from one line to the next, each time with other random shifts. That changes the given tables of Seebeck coefficients and conductivities by 1% or less, with a coefficient's size taken as at least 86 μV/K and at most 500.", "At 900 K and light doping, the undoped crystal's own electrons and holes shrink the second set's values. Those values then hang on the gap.", "The undoped values hang on the gap, and the coefficient above all on the assumption that electrons and holes have the same relaxation time. At 900 K they hold only for a perfect crystal, since a real one's defects can outnumber so few carriers. At 300 and 600 K so few carriers cross the gap that they aren't given."]}, "run_times": {"this_property": ["r²SCAN+SOC single point with band energies, 2 runs (7 atoms, 108 k-points): 7 s (bands at 36 k-points) and 15 s (bands at 109 k-points) on 16 vCPUs (AMD EPYC).", "r²SCAN+SOC single point with band energies (7 atoms, 108 k-points, bands at 198 k-points): 3.8 min on 4 vCPUs (Intel Xeon).", "BoltzTraP2, band interpolation and Boltzmann transport, 3 runs (7 atoms, 12 bands): from 29 s to 35 s (both of those: 297 irreducible k-points) on 4 vCPUs (AMD EPYC), summing to 94 s.", "BoltzTraP2, band interpolation and search for valleys (7 atoms, 12 bands, 105 irreducible k-points): 3 s on 4 vCPUs (Intel Xeon).", "Together these used 27 vCPU-minutes."]}}